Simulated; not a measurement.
{"formula": "C14H20CoN8O8", "space_group": "P-1", "property": "refractive index and optical absorption", "method": {"name": "r²SCAN+rVV10 by independent particles, moved to HSE06's gap, without excitons, local fields, phonons or spin–orbit coupling", "program": "dft", "known_error": "We have no test on magnets, and in our tests on 54 other crystals with direct gaps over 1.2 eV, it missed the refractive index measured below the gap by 3% on average."}, "notes": ["The onsets share the error of HSE06's gap. In our tests on 44 magnetic insulators of 3d metals, HSE06 missed the measured gap, mostly an edge of absorption, by 0.7 eV on average, and was usually too wide.", "Coordinates of k are in the reciprocal axes of the conventional cell.", "The remaining notes are on the crystal's structure and ground state.", "r²SCAN makes azides too stable beside N₂. So an azide can seem stable though the real one would release energy by giving off N₂.", "Without a U, the gap in r²SCAN+rVV10 of a compound with moments on an open d shell can be several times too narrow.", "r²SCAN+rVV10 can choose the wrong magnetic order, or give one to a crystal that really has none."], "caution": "Some of these results are doubtful; see the notes after them.", "values": {"refractive_index_at_long_wavelengths": 1.74, "electronic_permittivity": 3.04, "refractive_index_at_589_nm": 1.79, "refractive_index_at_589_nm_by_polarisation": {"at 40° from c": 1.56, "at 27° from a": 1.76, "at 45° from b": 2.03}, "birefringence_at_long_wavelengths": 0.412, "birefringence_at_589_nm": 0.473, "abbe_number": null, "onset_of_direct_absorption_at_1_per_μm_eV": 2.59, "onset_above_band_gap_eV": 0.05, "onset_of_direct_absorption_at_10_per_μm_eV": 4.51, "direct_absorption_at_589_nm_per_μm": 0, "efficiency_of_an_ideal_solar_cell_0.5_μm_thick_by_direct_absorption_percent": 7.5}, "structure": {"cell": {"a": 7.264, "b": 7.521, "c": 8.484, "alpha": 92.21, "beta": 92.85, "gamma": 93.43}, "sites": [["Co", "1a", 0, 0, 0], ["C", "2i", 0.1953, 0.5826, 0.3296], ["C", "2i", 0.2607, 0.7521, 0.3771], ["C", "2i", 0.3142, 0.4694, 0.259], ["C", "2i", 0.3748, 0.5911, 0.8433], ["C", "2i", 0.4415, 0.3029, 0.7043], ["C", "2i", 0.4972, 0.5268, 0.241], ["C", "2i", 0.5004, 0.9896, 0.4104], ["O", "2i", 0.0339, 0.2738, 0.0118], ["O", "2i", 0.2085, 0.5342, 0.8466], ["O", "2i", 0.2817, 0.9872, 0.0779], ["O", "2i", 0.4443, 0.7357, 0.905], ["N", "2i", 0.0083, 0.0958, 0.3281], ["N", "2i", 0.0872, 0.9851, 0.7709], ["N", "2i", 0.101, 0.1722, 0.4281], ["N", "2i", 0.4396, 0.8052, 0.3605], ["H", "2i", 0.0626, 0.6577, 0.9393], ["H", "2i", 0.052, 0.5418, 0.344], ["H", "2i", 0.0968, 0.3484, 0.9371], ["H", "2i", 0.1749, 0.8499, 0.4273], ["H", "2i", 0.2636, 0.3381, 0.2151], ["H", "2i", 0.3335, 0.896, 0.0092], ["H", "2i", 0.3011, 0.2478, 0.7127], ["H", "2i", 0.3617, 0.0957, 0.0744], ["H", "2i", 0.3621, 0.9841, 0.6331], ["H", "2i", 0.4036, 0.0766, 0.3554]], "relaxed_in": "r²SCAN+rVV10", "starting_structure": "a measured one from the Crystallography Open Database"}, "ground_state": {"method": "r²SCAN+rVV10", "program": "dft", "energy_above_hull_meV_per_atom": 244, "magnetic_order": "ferromagnetic", "kind_of_order_is_decided_in_this_method": false}, "notes_on_the_results": {"notes": ["Every transition is moved up by 1.51 eV, which makes the least direct gap 2.59 eV, as in HSE06. The band gap in HSE06 is 2.54 eV, and without phonons nothing is absorbed between the two.", "The transition across r²SCAN+rVV10's least direct gap, at the zone-boundary point k = (0.5, 0, −0.5), is weak: its Kane energy 2|p|²/m is 0.02 eV, as a mean over polarisations. No transition at that point up to 3.0 eV higher has a mean Kane energy of 1 eV.", "Some polarisation reaches 1 per μm at 2.59 eV, and each has done so by 3.75 eV. But they don't all reach it at once until 4.26 eV.", "Up to 10 eV, the mean ε₂, smoothed by 0.1 eV, has 5 peaks, of which the lowest in energy and the most prominent are 0.41 at 3.0 eV, 4.3 at 6.5 eV, 3.7 at 7.6 eV and 2.0 at 8.8 eV.", "The mean index rises by 0.0898 from 656 to 486 nm, for an Abbe number of 8.8, which doesn't count, since the crystal absorbs at or near those wavelengths.", "Sunlight (AM1.5G) offers 5.7 mA/cm² above the band gap of 2.54 eV, of which a film 500 nm thick on a mirror, with no reflection at its front, absorbs 3.7 by direct transitions. With only the radiative loss of a perfect absorber with that gap, a film's efficiency would be 7.5%. That is as uncertain as the absorption near the edge.", "The shift exceeds the gap that it corrects, so the strength of the absorption near the edge is uncertain. Where that absorption is strong, the index is uncertain too, even at long wavelengths. In a magnet one shift for all transitions is crude, and those within an ion's own shell, which colour many such crystals, are missing.", "The remaining notes are on the crystal's structure and ground state.", "Its volume ends 6% smaller than in the measured structure from which it began. The calculation leaves out thermal and zero-point expansion.", "The magnetic order is undecided, since the lowest states are too close to rank with confidence. The spins lie 7.3 Å or more apart and hardly couple, so they would be paramagnetic at all but the lowest temperatures."]}, "run_times": {"this_property": ["HSE06 single point with band energies (51 atoms, 16 k-points, bands at 4 k-points, spin-polarised): 2.0 min on 16 vCPUs (Intel Xeon).", "r²SCAN+rVV10 single point with independent-particle optics (51 atoms, 96 k-points, 214 bands, k·p interpolation between the k-points, spin-polarised): 3.6 min on 16 vCPUs (Intel Xeon).", "r²SCAN+rVV10 single point with independent-particle optics (51 atoms, 96 k-points, 1 k-point for the optics, 66 empty bands, spin-polarised): 1.8 min on 16 vCPUs (AMD EPYC).", "Together these used 2.0 vCPU-hours."]}}